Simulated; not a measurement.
{"formula": "BaNb2V2O11", "space_group": "R-3m", "property": "infrared spectrum", "method": {"name": "r²SCAN, from the harmonic vibrations at Γ and the Born charges", "program": "dft", "known_error": "In our tests of r²SCAN on 200 measured infrared and Raman lines of 41 crystals, half of the frequencies were within 1.6% and nine in ten within 7%, soft ones worst, but no intensity was compared with a measurement."}, "notes": ["By symmetry, the optical modes are 5A1g + 6Eg, seen in Raman spectra alone; 7A2u + 9Eu, seen in infrared spectra alone; and 2A1u + A2g, seen in neither.", "The lines are at their harmonic, transverse frequencies, and a negative one is imaginary. Stability away from Γ wasn't calculated. Intensities are areas, averaged over directions and for a mole of the formula as it's written. A relative one has the largest as 100, and is null where symmetry forbids the line. Brackets give the direction of the field that is absorbed. Only the main shares of the kinetic energy are given. A line with no motion named may still stretch bonds.", "The remaining notes are on the crystal's structure and ground state.", "In our tests on thirteen oxides of pentavalent V, the gap in r²SCAN was from 13% narrower than the measured one to 30% wider, and more often wider."], "caution": "Some of these results are doubtful; see the notes after them.", "structure": {"cell": {"a": 5.556, "c": 28.258}, "sites": [["Ba", "3a", 0, 0, 0], ["Nb", "6c", 0, 0, 0.1306], ["V", "6c", 0, 0, 0.3982], ["O", "6c", 0, 0, 0.3402], ["O", "9d", 0.5, 0, 0.5], ["O", "18h", 0.1616, 0.8384, 0.0831]], "relaxed_in": "r²SCAN", "starting_structure": "a calculated one from the Materials Project"}, "values": {"infrared_active_lines": 16, "strongest_line_cm-1": null, "as_calculated_for_the_unstable_structure": {"strongest_line_cm-1": 536, "its_intensity_km_per_mol": 8816, "total_intensity_km_per_mol": 33970, "highest_polar_longitudinal_frequency_cm-1": 1026, "lines": [{"frequency_cm-1": -40, "symmetry": "Eu (⊥ c)", "relative_intensity": 2, "raman_active": false, "kinetic_energy": "O 61%, Ba 33%"}, {"frequency_cm-1": -31, "symmetry": "A1u", "relative_intensity": null, "raman_active": false, "kinetic_energy": "O 100%"}, {"frequency_cm-1": 47, "symmetry": "Eu (⊥ c)", "relative_intensity": 38, "raman_active": false, "kinetic_energy": "O 41%, Nb 33%, Ba 26%"}, {"frequency_cm-1": 110, "symmetry": "A2g", "relative_intensity": null, "raman_active": false, "kinetic_energy": "O 100%", "motion": "turns VO₄ groups"}, {"frequency_cm-1": 124, "symmetry": "Eu (⊥ c)", "relative_intensity": 67, "raman_active": false, "kinetic_energy": "O 48%, Nb 24%, Ba 16%"}, {"frequency_cm-1": 127, "symmetry": "Eg", "relative_intensity": null, "raman_active": true, "kinetic_energy": "O 67%, V 30%", "motion": "shifts VO₄ groups"}, {"frequency_cm-1": 130, "symmetry": "A2u (∥ c)", "relative_intensity": 5, "raman_active": false, "kinetic_energy": "Ba 73%, O 16%"}, {"frequency_cm-1": 138, "symmetry": "A1u", "relative_intensity": null, "raman_active": false, "kinetic_energy": "O 100%", "motion": "turns VO₄ groups"}, {"frequency_cm-1": 172, "symmetry": "Eu (⊥ c)", "relative_intensity": 0, "raman_active": false, "kinetic_energy": "O 93%"}, {"frequency_cm-1": 186, "symmetry": "A1g", "relative_intensity": null, "raman_active": true, "kinetic_energy": "V 54%, O 35%", "motion": "shifts VO₄ groups"}, {"frequency_cm-1": 193, "symmetry": "Eg", "relative_intensity": null, "raman_active": true, "kinetic_energy": "O 93%", "motion": "turns VO₄ groups"}, {"frequency_cm-1": 243, "symmetry": "A2u (∥ c)", "relative_intensity": 5, "raman_active": false, "kinetic_energy": "Nb 42%, V 32%, O 24%"}, {"frequency_cm-1": 258, "symmetry": "Eu (⊥ c)", "relative_intensity": 8, "raman_active": false, "kinetic_energy": "O 96%"}, {"frequency_cm-1": 311, "symmetry": "Eg", "relative_intensity": null, "raman_active": true, "kinetic_energy": "Nb 93%"}, {"frequency_cm-1": 326, "symmetry": "A1g", "relative_intensity": null, "raman_active": true, "kinetic_energy": "Nb 55%, O 30%, V 15%"}, {"frequency_cm-1": 340, "symmetry": "Eg", "relative_intensity": null, "raman_active": true, "kinetic_energy": "O 96%", "motion": "bends VO₄ groups"}, {"frequency_cm-1": 343, "symmetry": "A2u (∥ c)", "relative_intensity": 12, "raman_active": false, "kinetic_energy": "O 72%, Nb 21%"}, {"frequency_cm-1": 373, "symmetry": "Eu (⊥ c)", "relative_intensity": 0, "raman_active": false, "kinetic_energy": "O 99%", "motion": "bends VO₄ groups"}, {"frequency_cm-1": 397, "symmetry": "A2u (∥ c)", "relative_intensity": 2, "raman_active": false, "kinetic_energy": "O 95%", "motion": "bends VO₄ groups"}, {"frequency_cm-1": 412, "symmetry": "Eu (⊥ c)", "relative_intensity": 2, "raman_active": false, "kinetic_energy": "O 73%, V 27%", "motion": "bends VO₄ groups"}, {"frequency_cm-1": 421, "symmetry": "Eg", "relative_intensity": null, "raman_active": true, "kinetic_energy": "O 74%, V 26%", "motion": "bends VO₄ groups"}, {"frequency_cm-1": 446, "symmetry": "A1g", "relative_intensity": null, "raman_active": true, "kinetic_energy": "O 67%, Nb 32%"}, {"frequency_cm-1": 536, "symmetry": "Eu (⊥ c)", "relative_intensity": 100, "raman_active": false, "kinetic_energy": "O 97%", "motion": "stretches Nb–O"}, {"frequency_cm-1": 711, "symmetry": "Eu (⊥ c)", "relative_intensity": 86, "raman_active": false, "kinetic_energy": "O 64%, V 35%", "motion": "stretches V–O antisymmetrically"}, {"frequency_cm-1": 719, "symmetry": "Eg", "relative_intensity": null, "raman_active": true, "kinetic_energy": "O 63%, V 35%", "motion": "stretches V–O antisymmetrically"}, {"frequency_cm-1": 812, "symmetry": "A2u (∥ c)", "relative_intensity": 56, "raman_active": false, "kinetic_energy": "O 84%, V 15%", "motion": "stretches V–O"}, {"frequency_cm-1": 946, "symmetry": "A1g", "relative_intensity": null, "raman_active": true, "kinetic_energy": "O 96%", "motion": "stretches V–O symmetrically"}, {"frequency_cm-1": 956, "symmetry": "A2u (∥ c)", "relative_intensity": 2, "raman_active": false, "kinetic_energy": "O 87%", "motion": "stretches V–O"}, {"frequency_cm-1": 971, "symmetry": "A1g", "relative_intensity": null, "raman_active": true, "kinetic_energy": "O 72%, V 28%", "motion": "stretches V–O antisymmetrically"}, {"frequency_cm-1": 1021, "symmetry": "A2u (∥ c)", "relative_intensity": 0, "raman_active": false, "kinetic_energy": "O 94%", "motion": "stretches Nb–O"}]}}, "ground_state": {"method": "r²SCAN", "program": "dft", "energy_above_hull_meV_per_atom": 0, "magnetic_order": "none"}, "notes_on_the_results": {"notes": ["The second strongest line, at 711 cm⁻¹, is 86% as strong as the strongest, so a small error could make them change places. No line or strength counts as a value, since the structure is unstable.", "The Born charges, as means over directions and each element's atoms, are 2.83 for Ba, 8.90 for Nb, 4.44 for V and −2.68 for O.", "An imaginary frequency means that in r²SCAN the crystal would distort along that vibration. Moving the atoms along the vibration at 40i cm⁻¹ would lower the space group to Cm or C2, or further, depending on how its components are combined."]}, "run_times": {"this_property": ["r²SCAN DFPT Γ-point phonons, permittivity and Born charges with their ground state (16 atoms, 64 k-points, 64-point k-mesh for the density and further k-points of its own for the field's response): 32 s on 16 vCPUs (AMD EPYC)."]}}